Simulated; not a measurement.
{"formula": "C24H26N4O14", "space_group": "P-1", "property": "band gap", "method": {"name": "HSE06, without phonons or spin–orbit coupling, but for the values that name the coupling", "program": "dft", "known_error": ""}, "notes": ["Coordinates of k are in the reciprocal axes of the conventional cell."], "structure": {"cell": {"a": 7.717, "b": 8.16, "c": 10.713, "alpha": 92.61, "beta": 70.8, "gamma": 83.03}, "sites": [["C", "2i", 0.0602, 0.174, 0.1153], ["C", "2i", 0.04, 0.1207, 0.7921], ["C", "2i", 0.0651, 0.1435, 0.4618], ["C", "2i", 0.1261, 0.8643, 0.4916], ["C", "2i", 0.145, 0.9026, 0.1716], ["C", "2i", 0.125, 0.8506, 0.8499], ["C", "2i", 0.1403, 0.2993, 0.4195], ["C", "2i", 0.1944, 0.0526, 0.1276], ["C", "2i", 0.1794, -0.0013, 0.7988], ["C", "2i", 0.2672, 0.7158, 0.4763], ["C", "2i", 0.2618, 0.7213, 0.8742], ["C", "2i", 0.3813, 0.0213, 0.7518], ["H", "2i", 0.0752, 0.358, 0.3534], ["H", "2i", 0.0978, 0.2907, 0.0786], ["H", "2i", 0.2354, 0.6503, 0.5661], ["H", "2i", 0.247, 0.8043, 0.1798], ["H", "2i", 0.2897, 0.276, 0.369], ["H", "2i", 0.1106, 0.3886, 0.5058], ["H", "2i", 0.2828, 0.5111, 0.9491], ["H", "2i", 0.3371, 0.0732, 0.1031], ["H", "2i", 0.2679, 0.6282, 0.3955], ["H", "2i", 0.4049, 0.7508, 0.4539], ["H", "2i", 0.4197, 0.2645, 0.9205], ["H", "2i", 0.3938, 0.0224, 0.4029], ["H", "2i", 0.4544, 0.3557, 0.0421], ["O", "2i", 0.043, 0.6096, 0.2464], ["O", "2i", 0.1857, 0.5978, 0.9331], ["O", "2i", 0.2494, 0.297, 0.6954], ["O", "2i", 0.4176, 0.3728, 0.9643], ["O", "2i", 0.4267, 0.7346, 0.8457], ["O", "2i", 0.453, 0.0893, 0.8221], ["O", "2i", 0.4657, 0.9591, 0.6302], ["N", "2i", 0.0855, 0.2807, 0.744], ["N", "2i", 0.1852, 0.008, 0.4555]], "relaxed_in": "r²SCAN+rVV10", "starting_structure": "a measured one from the Crystallography Open Database"}, "values": {"band_gap_eV": 3.63, "gap_type": "indirect, but nearly direct", "valence_top_at": "zone-boundary point k = (0, 0.5, 0)", "conduction_bottom_at": "zone-boundary point k = (0.5, 0, 0.5)", "least_direct_gap_eV": 3.65, "least_direct_gap_at": "zone-boundary point k = (0.5, 0, 0.5)", "band_gap_with_spin_orbit_eV": 3.63}, "ground_state": {"method": "r²SCAN+rVV10", "program": "dft", "energy_above_hull_meV_per_atom": 277, "band_gap_eV": 2.8, "magnetic_order": "none"}, "notes_on_the_results": {"notes": ["Spin–orbit coupling doesn't change the gap in r²SCAN on this structure, and so is taken not to change HSE06's.", "The remaining notes are on the crystal's structure and ground state.", "Its volume ends 9% smaller than in the measured structure from which it began. The calculation leaves out thermal and zero-point expansion."]}, "run_times": {"this_property": ["HSE06 single point with band energies (68 atoms, 18 k-points, bands at 6 k-points): 55 s on 32 vCPUs (Intel Xeon).", "r²SCAN single point, 2 runs (68 atoms): 11 s (18 k-points) and 32 s (72 k-points) on 16 vCPUs (Intel Xeon).", "r²SCAN single point with band energies, 3 runs (68 atoms, 18 k-points): from 15 s (bands at 15 k-points) to 57 s (bands at 78 k-points) on 16 vCPUs (Intel Xeon), summing to 1.9 min.", "r²SCAN+SOC single point with band energies (68 atoms, 18 k-points, with a search for the band edges over many further k-points): 30 s on 16 vCPUs (Intel Xeon).", "Together these used 79 vCPU-minutes.", "Of these, the runs added for a study of the band edges with spin–orbit coupling (methods run: r²SCAN, r²SCAN+SOC) used 50 vCPU-minutes.", "A calculation may also rest on runs that weren't added for it."]}}